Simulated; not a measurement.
{"formula": "AgPd2O3", "space_group": "P-3m1", "property": "orbital make-up of the electronic states", "method": {"name": "r²SCAN, with Löwdin's projections of the states", "program": "our DFT code", "known_error": "In our tests on 61 crystals, our DFT code and VASP agreed within 0.05 eV on a centre and 1 point on a share nine times in ten, but another choice of orbitals often changes a share by 10 to 60% of itself, and typically moves a centre by 0.1 eV, or by 0.3 for an early metal's d and 0.7 for a metal's p."}, "notes": ["Our DFT code projects the states on free atoms' orbitals, made orthogonal by Löwdin's method, and our own script averages over energy, so counts and shares are approximate.", "A shell's centre is the mean energy of the middle 80% of its filled states, over all its element's atoms, and its marks are the means around their 10% and 90% points. Its count includes its share of the bonds, so a formally empty shell has one too.", "What a shell has below the lowest energy that is counted, as in the 2s bands of N, O and F, is left out, so its count can be short.", "Energies are from the valence-band top, and states are counted down to −12 eV. A shell may have gaps between its marks, so its centre is a mean and needn't be a level. Weight in a distant band can pull a mark far out, and the centre too.", "The shares of the highest filled and the lowest empty state are means over any states that are degenerate with them. Those within 0.3 eV can differ, since a flatter band nearby can outweigh that state.", "The rest of the states lies in shells that aren't named, such as most elements' outer s, or in no orbital, as between the atoms. Most metals' empty p shells aren't projected on, so their neighbours' counts and shares take in part of that weight.", "The remaining notes are on the crystal's structure and ground state.", "r²SCAN puts Cu's and Ag's filled d levels too high, so such a compound's gap is typically 0.8 to 1.5 eV too narrow, and can close."], "values": {"filled_shells": {"Ag 4d": {"electrons_per_atom": 9.9, "centre_eV": -2.99, "lower_mark_eV": -4.5, "upper_mark_eV": -1.8}, "Pd 4d": {"electrons_per_atom": 8.4, "centre_eV": -3.28, "lower_mark_eV": -6.5, "upper_mark_eV": -1.0}, "O 2p": {"electrons_per_atom": 4.8, "centre_eV": -4.31, "lower_mark_eV": -6.7, "upper_mark_eV": -1.2}}, "shares_within_0.3_eV_of_the_valence_band_top_percent": {"Pd 4d": 58, "O 2p": 23, "Ag 4d": 11, "the rest": 8}, "shares_within_0.3_eV_of_the_conduction_band_bottom_percent": {"Pd 4d": 47, "O 2p": 33, "Ag 4d": 2, "the rest": 18}, "shares_of_the_highest_filled_state_percent": {"Pd 4d": 57, "O 2p": 25, "Ag 4d": 9, "the rest": 9}, "shares_of_the_lowest_empty_state_percent": {"Pd 4d": 48, "O 2p": 29, "Ag 4d": 1, "the rest": 22}}, "structure": {"cell": {"a": 6.131, "c": 4.912}, "sites": [["Ag", "2d", "1/3", "2/3", 0.4412], ["Pd", "1a", 0, 0, 0], ["Pd", "3e", 0.5, 0, 0], ["O", "6i", 0.17, 0.83, 0.7986]], "relaxed_in": "r²SCAN", "starting_structure": "a calculated one from the Alexandria database"}, "ground_state": {"method": "r²SCAN", "program": "our DFT code", "energy_above_hull_meV_per_atom": 54, "magnetic_order": "none"}, "run_times": {"this_property": ["Our DFT code, r²SCAN single point with density of states (12 atoms, 6×6×6 k-mesh, 11×11×11 k-mesh for the density of states): 13 s on 16 vCPUs (AMD EPYC)."]}}